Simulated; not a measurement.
{"formula": "C14H11NO4", "space_group": "C2/c", "property": "spin–orbit splittings at the band edges", "method": {"name": "r²SCAN with spin–orbit coupling", "program": "dft", "known_error": "In our tests on 11 semiconductors with no atom heavier than tellurium, r²SCAN's split-off energies were typically 5% under the measured ones (in Carrier and Wei, arXiv:cond-mat/0403409), while its gaps are usually too narrow, and its spin splittings have had only one test against measurement (Sakano et al., arXiv:1205.3005)."}, "notes": ["The bands, and so the gap, were made self-consistent with spin–orbit coupling, with no atom moved.", "The crystal has an inversion, which with time reversal keeps every level twofold, so no band's spins are split.", "The remaining notes are on the crystal's structure and ground state.", "In a crystal of molecules, the gap in r²SCAN+rVV10 was typically 35 to 45% narrower than by G₀W₀ in our tests."], "values": {"r²SCAN_gap_without_the_coupling_eV": 2.24, "r²SCAN_gap_with_the_coupling_eV": 2.24, "valence_top_at": "Γ", "conduction_bottom_at": "Γ", "valence_spin_splitting_meV": 0, "valence_spin_splitting_coefficient_α_eV_Å": 0, "conduction_spin_splitting_meV": 0, "conduction_spin_splitting_coefficient_α_eV_Å": 0}, "structure": {"cell": {"a": 12.94, "b": 8.384, "c": 11.205, "beta": 112.86}, "sites": [["C", "8f", 0.0595, 0.2049, 0.0653], ["C", "8f", 0.0663, 0.4564, 0.1935], ["C", "8f", 0.1002, 0.3667, 0.107], ["C", "8f", 0.1071, 0.3869, 0.723], ["C", "8f", 0.1753, 0.4345, 0.0589], ["C", "8f", 0.1785, 0.3224, 0.6706], ["C", "8f", 0.2151, 0.4122, 0.5898], ["H", "4e", 0, 0.2654, 0.25], ["H", "8f", 0.0526, 0.0381, 0.9449], ["H", "8f", 0.0848, 0.3162, 0.79], ["H", "8f", 0.203, 0.3632, -0.0033], ["H", "8f", 0.2073, 0.2007, 0.6953], ["H", "8f", 0.2253, 0.1362, 0.4468], ["O", "8f", 0.0016, 0.1275, 0.1107], ["O", "8f", 0.0888, 0.146, 0.9737], ["N", "4e", 0, 0.3866, 0.25]], "relaxed_in": "r²SCAN+rVV10", "starting_structure": "a measured one from the Crystallography Open Database"}, "ground_state": {"method": "r²SCAN+rVV10", "program": "dft", "energy_above_hull_meV_per_atom": 179, "magnetic_order": "none"}, "notes_on_the_results": {"notes": ["Without the coupling, neither edge is a threefold level that lies clear of the other bands, so no split-off energy is given.", "The remaining notes are on the crystal's structure and ground state.", "Its volume ends 7% smaller than in the measured structure from which it began. The calculation leaves out thermal and zero-point expansion."]}, "run_times": {"this_property": ["r²SCAN single point, 2 runs (60 atoms): 12 s (75 k-points) and 21 s (18 k-points) on 16 vCPUs (Intel Xeon).", "r²SCAN single point with band energies, 2 runs (60 atoms, 18 k-points): 9 s (bands at 5 k-points) and 18 s (bands at 50 k-points) on 16 vCPUs (Intel Xeon).", "r²SCAN+SOC single point with band energies (60 atoms, 18 k-points, with a search for the band edges over many further k-points): 12 s on 16 vCPUs (AMD EPYC).", "Together these used 19 vCPU-minutes."]}}